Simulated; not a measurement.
{"formula": "ZrRh2Pd", "space_group": "P4/mmm", "property": "relaxed structure and formation energy", "method": {"name": "r²SCAN", "program": "dft", "known_error": "On alloys and other crystals with few anions or none in our tests, it missed measured formation enthalpies by 0.05 eV per atom and volumes by 1.5% on average. Its competing phases and elements may have used any of our builds. Put on one zero, their energies agreed within 0.13 meV per atom in nine of ten, but about one magnetic run in fifty ended in another state."}, "notes": ["A learned potential took the relaxation's first steps, and DFT finished it. No distortion of lower symmetry was looked for, except any that an order of spins or orbitals brings, so the crystal may be unstable against one.", "The hull is built from a list of measured and predicted phases of these elements, in the same method. Most of those were relaxed by a learned potential and then loosely by DFT, which in a few left the potential's cell as it was.", "In our tests the cohesive energies of 22 transition metals missed by 0.4 eV per atom on average, and a compound carries its elements' errors in proportion.", "The states at the Fermi level are averaged over about 0.1 eV.", "The formation energy is relative to ω-Zr (lower in r²SCAN than its usual form), fcc Rh and fcc Pd (ferromagnetic in r²SCAN, unlike the real metal; the moments lower that metal by about 10 meV per Pd atom).", "Our list of phases has no other structure of this formula, so none was compared."], "values": {"formation_energy_eV_per_atom": -0.735, "energy_above_hull_meV_per_atom": 43, "cohesive_energy_eV_per_atom": 5.9, "band_gap_eV": 0.0, "states_at_fermi_level_per_eV_per_atom": 0.91, "unenhanced_sommerfeld_coefficient_mJ_per_K2_per_mol_of_atoms": 2.14, "density_g_per_cm3": 10.86, "volume_Å3_per_atom": 15.42, "magnetic_order": "none", "dimensions_of_bonding": 3, "is_polar": false, "nearest_neighbours_Å": {"Rh–Pd": 2.78, "Zr–Rh": 2.78}, "neighbours": {"Zr": "8 Rh at 2.78 Å and 4 Pd at 2.82 Å [cuboctahedron]", "Rh": "4 Zr at 2.78 Å, 4 Pd at 2.78 Å and 4 Rh at 2.82 Å [cuboctahedron]", "Pd": "8 Rh at 2.78 Å and 4 Zr at 2.82 Å [cuboctahedron]"}, "shortest_distances_of_other_pairs_Å": {"Zr–Zr": 3.87, "Pd–Pd": 3.87}, "lowest_mixture_of_other_formulas": [{"formula": "ZrRh3", "space_group": "Pm-3m", "share_of_atoms": 0.6, "formation_energy_eV_per_atom": -0.74, "structure_is_from": "the Materials Project"}, {"formula": "Zr2RhPd5", "space_group": "Pbam", "share_of_atoms": 0.4, "formation_energy_eV_per_atom": -0.835, "structure_is_from": "OQMD"}], "energy_above_that_mixture_meV_per_atom": 43}, "structure": {"cell": {"a": 3.992, "c": 3.87}, "sites": [["Zr", "1a", 0, 0, 0], ["Rh", "2e", 0, 0.5, 0.5], ["Pd", "1c", 0.5, 0.5, 0]], "relaxed_in": "r²SCAN", "before_relaxation": {"source": "a calculated one from the Alexandria database", "space_group": "P4/mmm", "cell": {"a": 4.016, "c": 3.932}, "sites": [["Zr", "1a", 0, 0, 0], ["Rh", "2e", 0, 0.5, 0.5], ["Pd", "1c", 0.5, 0.5, 0]]}}, "notes_on_the_results": {"notes": ["No lower state came from starting with parallel or opposed spins."]}, "run_times": {"relaxation_and_ground_state": ["The learned potential PET-MAD, first guess at the structure, which DFT may not use (4 atoms): 9 s on 4 vCPUs (Intel Xeon).", "r²SCAN single point, 17 runs: from 4 s (4 atoms, 128 k-points, spin-polarised) to 15 s (8 atoms, 300 k-points, spin-polarised, light settings) on 4 vCPUs (AMD EPYC), summing to 2.6 min.", "r²SCAN relaxation (4 atoms, 588 k-points, 5 steps): 7 s on 4 vCPUs (AMD EPYC).", "r²SCAN relaxation (4 atoms, 3,528 k-points, 4 steps): 7 s on 16 vCPUs (AMD EPYC).", "r²SCAN single point with band energies (4 atoms, 686 k-points, bands at 307 k-points): 10 s on 4 vCPUs (AMD EPYC).", "Together these used 14 vCPU-minutes."]}}